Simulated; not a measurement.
{"formula": "Ta3Nb5", "space_group": "P4/mmm", "property": "surface energy and work function", "of": {"face": "(1 0 0)", "termination": "half a plane of Ta2Nb2, with TaNb3 at 1.65 Å beneath it as cut"}, "method": {"name": "r²SCAN on a slab", "program": "dft", "known_error": "In our r²SCAN tests, work functions were 0.2 eV too low on average and up to 0.7 (37 faces of 16 crystals), and five elements' mean surface energies within 21% of measurement; compounds' are untested."}, "notes": ["The surface stress is rough: in our test on one face of a metal, it went from 0.8 to 1.9 N/m with the mesh and the thickness.", "The cut leaves half of one plane on each side, and a face that ends in a whole plane can have very different values.", "The cut breaks 27.5 Ta–Nb (2.86 to 2.87 Å), 22.9 Nb–Nb (2.85 to 3.33 Å) and 9.2 Ta–Ta (3.30 Å) bonds per nm², for the two new faces together.", "The slab is bare and stoichiometric. A learned potential (PET-OMat) chose its cut and starting positions, from which r²SCAN relaxed it. A reconstruction may have been missed, and no other thickness was tried.", "The values leave out spin–orbit coupling."], "structure": {"cell": {"a": 3.303, "c": 13.227}, "sites": [["Ta", "1a", 0, 0, 0], ["Ta", "2h", 0.5, 0.5, 0.3753], ["Nb", "1b", 0, 0, 0.5], ["Nb", "2g", 0, 0, 0.2491], ["Nb", "2h", 0.5, 0.5, 0.1258]], "relaxed_in": "r²SCAN", "starting_structure": "a calculated one from the Alexandria database", "slab": {"atoms": 32, "thickness_A": 13.2, "surface_cell": {"a": 3.3, "b": 13.23, "gamma": 90.0}}}, "values": {"surface_energy_J_per_m2": 2.68, "work_function_eV": 3.68, "tensile_surface_stress_averaged_over_directions_N_per_m": 1.6, "outer_atoms_move_out_from_slab_middle_A": {"Ta": -0.31, "Nb": -0.25}}, "ground_state": {"method": "r²SCAN", "program": "dft", "energy_above_hull_meV_per_atom": 7, "magnetic_order": "none"}, "notes_on_the_results": {"notes": ["Another cut of this face gives 2.52 J/m², as the mean of its two sides."]}, "run_times": {"this_property": ["The learned potential PET-OMat, first guess at the structure, which DFT may not use (8 atoms): 8 s on 4 vCPUs (Intel Xeon).", "The learned potential PET-OMat, screening and relaxations of candidate slabs, 4 runs (at most 112 atoms): from 19 s (1 face) to 2.5 min (15 faces) on 16 vCPUs, summing to 3.6 min.", "r²SCAN relaxation in a fixed cell, 3 runs (cell with vacuum, 5 steps): from 30 s (40 atoms, 24 k-points) to 47 s (32 atoms, 33 k-points) on 16 vCPUs, summing to 2.0 min.", "r²SCAN relaxation in a fixed cell (8 atoms, 121 k-points, cell with vacuum, 3 steps): 16 s on 4 vCPUs (AMD EPYC).", "r²SCAN single point, 3 runs (cell with vacuum): from 42 s to 47 s (both of those: 32 atoms, 85 k-points) on 16 vCPUs, summing to 2.3 min.", "r²SCAN single point, 4 runs (8 atoms): from 19 s (1,445 k-points) to 1.7 min (1,680 k-points) on 4 vCPUs, summing to 2.9 min.", "Together these used 2.3 vCPU-hours.", "These runs were for 4 cuts of its faces together."]}}